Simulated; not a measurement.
{"formula": "PbBiO2Cl", "space_group": "Cmcm", "property": "the gap in a hybrid made for molecules, with unscreened exchange at long range", "method": {"name": "a long-range corrected hybrid, starting from the crystal as relaxed in r²SCAN", "program": "dft", "settings": {"hybrid": "CAM-B3LYP"}, "run_in": "CAM-B3LYP", "as_run": ["The DFT code calculated the crystal as relaxed in r²SCAN, with no atom moved, in CAM-B3LYP, which has 19% exact exchange at short range and 65% at long range, with parameters fitted to molecules."], "in_general": "CAM-B3LYP (Yanai et al., 2004) and LC-ωPBE (Vydrov and Scuseria, 2006) lack a crystal's screening. Spin–orbit coupling and zero-point motion are left out. Allowing for those, in our tests CAM-B3LYP's gaps were 1 to 3 eV too wide in semiconductors and main-group oxides, and LC-ωPBE's 4 to 5, reaching 5 and 7 with partly filled d shells. CAM-B3LYP was within about 1 eV in alkali halides and alkaline-earth fluorides. The DFT code gives the levels and the moments. Our own scripts find the band edges, taking levels between the k-mesh's points from a like hybrid of shorter range.", "caveats": ["Spin–orbit coupling, which is left out, may narrow this gap. In our tests on 266 insulators with bismuth, pooled over methods from PBE and r²SCAN to hybrids and G₀W₀, it took 0.45 eV off the gap in the median, and up to 1.7."]}, "notes": ["The DFT code calculated the crystal as relaxed in r²SCAN, with no atom moved, in CAM-B3LYP, which has 19% exact exchange at short range and 65% at long range, with parameters fitted to molecules."], "structure": {"cell": {"a": 5.649, "b": 12.501, "c": 5.592}, "sites": [["Pb", "4c", 0, 0.1064, 0.25], ["Bi", "4c", 0, 0.4118, 0.25], ["O", "8e", 0.2634, 0, 0], ["Cl", "4c", 0, 0.7549, 0.25]], "relaxed_in": "r²SCAN", "starting_structure": "a measured one from the Crystallography Open Database"}, "values": {"band_gap_by_CAM-B3LYP_in_eV": 5.85}, "notes_on_the_results": {"notes": ["Band gap (CAM-B3LYP): 5.85 eV, indirect, from a point near k = (0.11, 0, 0.13) to Γ. At their nearest, the two edges' k-points lie 0.19 Å⁻¹ apart. The least direct gap is 5.87 eV, at Γ. Spin–orbit coupling, which is left out, may narrow this gap. In our tests on 266 insulators with bismuth, pooled over methods from PBE and r²SCAN to hybrids and G₀W₀, it took 0.45 eV off the gap in the median, and up to 1.7. r²SCAN's own gap is 2.57 eV, from a point near k = (0.58, 0, 0.42) to Γ, and its least direct gap is 2.58 eV. Here k is in the reciprocal axes of the conventional cell."]}, "run_times": {"this_calculation": ["CAM-B3LYP single point (10 atoms, 48 k-points): 45 s on 16 vCPUs (Intel Xeon).", "The DFT code, double-range-separated hybrid single point with band energies (10 atoms, 48 k-points, bands at 5 k-points): 66 s on 16 vCPUs (AMD EPYC).", "Together these used 30 vCPU-minutes."]}}